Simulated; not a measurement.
{"formula": "MgPdCu2", "space_group": "P4/mmm", "property": "plasma frequency and Fermi velocity", "method": {"name": "r²SCAN", "program": "The DFT code and BoltzTraP2 26.3.1", "known_error": "In our tests on 28 metals, its plasma frequencies missed the measured ones by 13% in the median and were mostly too high, most of all in the magnets Fe and FeSn, at 1.7 and 2.6 times the measured."}, "notes": ["BoltzTraP2 interpolated the bands from 847 irreducible k-points. The sums over the Fermi surface are at 300 K, without spin–orbit coupling. The plasma frequency is Drude's, unscreened. All electrons are taken to have one mean free path λ, which isn't calculated. Correlations that make electrons heavier are left out."], "structure": {"cell": {"a": 3.741, "c": 3.869}, "sites": [["Mg", "1a", 0, 0, 0], ["Pd", "1c", 0.5, 0.5, 0], ["Cu", "2e", 0, 0.5, 0.5]], "relaxed_in": "r²SCAN", "starting_structure": "a calculated one from the Alexandria database"}, "values": {"plasma_frequency_eV": 6.29, "rms_fermi_velocity_1e5_m_per_s": 10.2, "resistivity_times_mean_free_path_1e-16_ohm_m2": 13.2, "lowest_plasma_frequency_eV": 4.98, "highest_plasma_frequency_eV": 6.85, "resistivity_times_mean_free_path_along_best_axis_1e-16_ohm_m2": 11.4, "resistivity_times_mean_free_path_along_worst_axis_1e-16_ohm_m2": 19.5}, "ground_state": {"method": "r²SCAN", "program": "dft", "energy_above_hull_meV_per_atom": 64, "magnetic_order": "none"}, "notes_on_the_results": {"notes": ["The plasma frequency is 6.85 eV in the ab plane and 4.98 along c, with a root mean square of 6.29. On their own k-mesh, these sums have 0.20 states per eV and atom at the Fermi level.", "The resistivity times λ is 11.4 × 10⁻¹⁶ Ω m² in the ab plane and 19.5 along c, with a harmonic mean of 13.2."]}, "run_times": {"this_property": ["r²SCAN single point with band energies, 5 runs (4 atoms, 810 k-points): from 7 s (bands at 135 k-points) to 17 s (bands at 847 k-points) on 4 vCPUs (AMD EPYC), summing to 56 s.", "BoltzTraP2, band interpolation and Boltzmann transport, 3 runs (4 atoms, 3 bands): from 7 s (135 irreducible k-points) to 10 s (847 irreducible k-points) on 4 vCPUs (AMD EPYC), summing to 26 s.", "Together these used 5.5 vCPU-minutes."]}}